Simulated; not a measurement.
{"formula": "Tl3La2PmS6", "space_group": "C2/m", "property": "refractive index and optical absorption", "method": {"name": "r²SCAN+rVV10 by independent particles, moved to HSE06's gap, without excitons, local fields, phonons or spin–orbit coupling", "program": "our DFT code", "known_error": "We have no test with 4f electrons held in the core, and in our tests on 54 other crystals with direct gaps over 1.2 eV, it missed the refractive index measured below the gap by 3% on average."}, "notes": ["If p, d or f levels of Tl form a band edge, spin–orbit coupling mixes them, which can brighten a weak or forbidden transition, though not one that parity forbids, and can shrink the spread between polarisations. The 4f electrons of Pm are held in the core, so every transition from or to them is missing, and the real crystal can absorb light below these onsets. r²SCAN+rVV10 misplaces the f levels of La, so the transitions from or to them are unreliable.", "The onsets share the error of HSE06's gap. In our tests on six semiconductors with 4f electrons in the core, HSE06's gap was narrower than the measured one, mostly an edge of absorption, by 0.35 eV on average and by up to 0.6.", "Coordinates of k are in the reciprocal axes of the conventional cell.", "The remaining notes are on the crystal's structure and ground state.", "Pm is calculated as trivalent, with its 4f electrons held in the core, so their moment and levels are left out. Its PAW file is pslibrary's, regenerated with an added f projector that was set by agreement with VASP.", "The gap in r²SCAN+rVV10 is usually too narrow, but the 4f levels that are left out, above all Pr's and Tb's, can really lie inside a wide gap, and make the real one narrower still.", "The ground state's values with spin–orbit coupling are our DFT code's without it, plus the changes that VASP finds in r²SCAN, since our DFT code can't add it with our PAW files that hold 4f electrons in the core."], "caution": "Some of these results are doubtful; see the notes after them.", "values": {"refractive_index_at_long_wavelengths": 2.53, "electronic_permittivity": 6.41, "refractive_index_at_589_nm": 2.7, "refractive_index_at_589_nm_by_polarisation": {"along a": 2.7, "along b": 2.7, "perpendicular to the ab plane": 2.72}, "birefringence_at_long_wavelengths": 0.013, "birefringence_at_589_nm": 0.017, "abbe_number": null, "onset_of_direct_absorption_at_1_per_μm_eV": 3.28, "onset_above_band_gap_eV": 0.83, "onset_of_direct_absorption_at_10_per_μm_eV": 3.91, "direct_absorption_at_589_nm_per_μm": 0, "efficiency_of_an_ideal_solar_cell_0.5_μm_thick_by_direct_absorption_percent": 1.8}, "structure": {"cell": {"a": 7.286, "b": 12.618, "c": 7.774, "beta": 108.19}, "sites": [["Tl", "2a", 0, 0, 0], ["Tl", "4g", 0, 0.3333, 0], ["La", "4h", 0, 0.1667, 0.5], ["Pm", "2d", 0, 0.5, 0.5], ["S", "4i", 0.2424, 0, 0.7087], ["S", "8j", 0.2327, 0.3365, 0.707]], "relaxed_in": "r²SCAN+rVV10", "starting_structure": "a calculated one from the Alexandria database"}, "ground_state": {"method": "r²SCAN+rVV10", "program": "our DFT code", "energy_above_hull_meV_per_atom": 7, "magnetic_order_without_4f_moments": "none"}, "notes_on_the_results": {"notes": ["Every transition is moved up by 0.50 eV, which makes the least direct gap 2.80 eV, as in HSE06. The band gap in HSE06 is 2.44 eV, and without phonons nothing is absorbed between the two.", "The transition across r²SCAN+rVV10's least direct gap, at the zone-boundary point k = (0, 0, 0.5), is weak: its Kane energy 2|p|²/m is 0.05 eV, as a mean over polarisations. The first transition at that point whose mean Kane energy is 1 eV or more lies 1.56 eV higher.", "Direct absorption that is under 1 per μm, but can still matter in a thick piece, begins at the least direct gap of 2.80 eV.", "Some polarisation reaches 1 per μm at 3.21 eV, and at 3.53 eV all of them do, a spread of 0.31 eV. The first polarisation lies perpendicular to the ab plane and the last along a, 89° apart.", "Up to 10 eV, the mean ε₂, smoothed by 0.1 eV, has peaks of 13 at 4.9 eV and 3.0 at 8.2 eV.", "The mean index rises by 0.1451 from 656 to 486 nm, for an Abbe number of 11.8, which doesn't count, since with phonons the crystal would absorb some of that light across its indirect gap.", "Sunlight (AM1.5G) offers 6.9 mA/cm² above the band gap of 2.44 eV, of which a film 500 nm thick on a mirror, with no reflection at its front, absorbs 1.0 by direct transitions. With only the radiative loss of a perfect absorber with that gap, a film's efficiency would be 1.8%. With so indirect a gap a real film also absorbs with a phonon's help, as silicon does, and could be far more efficient."]}, "run_times": {"this_property": ["Our DFT code, HSE06 single point with band energies (12 atoms, 30 k-points, bands at 7 k-points): 1.7 min on 16 vCPUs (AMD EPYC).", "Our DFT code, r²SCAN+rVV10 single point with independent-particle optics (12 atoms, 60 k-points, 30-point k-mesh for the optics, 144 bands, k·p interpolation between the k-points): 4.8 min on 4 vCPUs (Intel Xeon).", "Our DFT code, r²SCAN+rVV10 single point with independent-particle optics (12 atoms, 60 k-points, 1 k-point for the optics, 52 empty bands): 52 s on 4 vCPUs (Intel Xeon).", "Together these used 50 vCPU-minutes."]}}